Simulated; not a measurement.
{"formula": "ZrGeTe4", "space_group": "Cmc2_1", "property": "the gap and the moments in a hybrid functional", "method": {"name": "a hybrid functional, starting from the crystal as relaxed in r²SCAN+rVV10", "program": "dft", "settings": {"hybrid": "PBE0"}, "run_in": "PBE0", "as_run": ["The DFT code calculated the crystal as relaxed in r²SCAN+rVV10, with no atom moved, in PBE0, which has 25% exact exchange at every range, with the rest of exchange and correlation from PBE."], "in_general": "Bands and any moments are made self-consistent in the hybrid from the ground state's magnetic order, with atoms held and without spin–orbit coupling. The less a crystal screens, the more exact exchange it needs. In our tests against 125 nonmagnetic solids' measured gaps, HSE06 was mostly nearer where PBE0 gave under 5 eV, which averaged 0.5 too wide. PBE0 was nearer above. Beyond 6.5 eV both fell short. The DFT code gives the levels and the moments, and our own scripts find the band edges among them.", "caveats": ["Spin–orbit coupling, which is left out, may narrow this gap. In our tests on 257 tellurides, pooled over methods from PBE and r²SCAN to hybrids and G₀W₀, it took 0.2 eV off the gap in the median, and up to 0.6."]}, "notes": ["The DFT code calculated the crystal as relaxed in r²SCAN+rVV10, with no atom moved, in PBE0, which has 25% exact exchange at every range, with the rest of exchange and correlation from PBE."], "values": {"band_gap_by_PBE0_in_eV": 1.33}, "structure": {"cell": {"a": 4.007, "b": 16.194, "c": 11.078}, "sites": [["Zr", "4a", 0, 0.1529, 0], ["Ge", "4a", 0, 0.2716, 0.1911], ["Te", "4a", 0, 0.1208, 0.7264], ["Te", "4a", 0, 0.2217, 0.4233], ["Te", "4a", 0, 0.3994, 0.6859], ["Te", "4a", 0, 0.4815, 0.4698]], "relaxed_in": "r²SCAN+rVV10", "starting_structure": "a measured one from the Crystallography Open Database"}, "notes_on_the_results": {"notes": ["Band gap (PBE0): 1.33 eV, indirect, from the zone-boundary point k = (0, 1, 0) to the zone-boundary point k = (0, 0, 0.5). The least direct gap is 1.45 eV, at the zone-boundary point k = (0, 1, 0). Spin–orbit coupling, which is left out, may narrow this gap. In our tests on 257 tellurides, pooled over methods from PBE and r²SCAN to hybrids and G₀W₀, it took 0.2 eV off the gap in the median, and up to 0.6. r²SCAN+rVV10's own gap is 0.46 eV, and its least direct gap is 0.55 eV. Here k is in the reciprocal axes of the conventional cell."]}, "run_times": {"this_calculation": ["PBE0 single point (12 atoms, 81 k-points): 86 s on 32 vCPUs (Intel Xeon).", "PBE0 single point with band energies (12 atoms, 81 k-points, bands at 5 k-points): 59 s on 32 vCPUs (AMD EPYC).", "Together these used 77 vCPU-minutes."]}}